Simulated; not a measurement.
{"formula": "Pd2AlSn", "space_group": "P4/mmm", "property": "electric field gradients and quadrupole couplings", "method": {"name": "r²SCAN", "program": "our DFT code", "known_error": "In our tests on 74 crystals, 83 quadrupole couplings of various elements lay typically 10% from the measured ones, and within 25% four times in five, though small ones can be far off."}, "notes": ["The gradients are for atoms at rest. Vzz is the tensor's principal value of largest size. A coupling is the size of eQVzz/h, for the isotope's tabulated quadrupole moment Q (Stone, IAEA, INDC(NDS)-0833, 2021).", "Spin–orbit coupling is left out, which can move the gradients at and beside Sn. In our tests it moved some heavy elements' by next to nothing, and Bi's in Bi₂Se₃ by over half.", "The gradient at Pd is what is left of large parts that cancel. In our repeats of gradients over 0.3 × 10²¹ V/m² that passed our other checks, our DFT code's and VASP's sizes differed by over a quarter at 3 of 36 sites of Pd and 12 of 55 of Pt."], "caution": "Some of these results are doubtful; see the notes after them.", "structure": {"cell": {"a": 3.113, "c": 6.751}, "sites": [["Pd", "2g", 0, 0, 0.212], ["Al", "1c", 0.5, 0.5, 0], ["Sn", "1d", 0.5, 0.5, 0.5]], "relaxed_in": "r²SCAN", "starting_structure": "a calculated one from the Alexandria database"}, "values": {"sites": {"Pd": {"Vzz_1e21_V_per_m2": -0.88, "asymmetry": 0.0, "isotope": "105Pd", "quadrupole_coupling_size_MHz": 14.1, "highest_NQR_line_MHz": 4.23}, "Al": {"Vzz_1e21_V_per_m2": 1.39, "asymmetry": 0.0, "Vzz_axis": "along c", "isotope": "27Al", "quadrupole_coupling_size_MHz": 4.93, "highest_NQR_line_MHz": 1.48}, "Sn": {"Vzz_1e21_V_per_m2": -5.92, "asymmetry": 0.0}}}, "ground_state": {"method": "r²SCAN", "program": "our DFT code", "energy_above_hull_meV_per_atom": 112, "magnetic_order": "none"}, "notes_on_the_results": {"notes": ["By Löwdin's projections, Al's p orbital along the axis of Vzz holds 0.68 electrons, and the two across it 0.76 each on average. These counts move charge from anions to cations, so they compare only between sites with like neighbours, and to about 0.03 electron. In our tests an imbalance of under 0.2 electron followed the gradient poorly.", "At Pd and Sn, a coarser mesh of k-points may change the gradient by up to a quarter, or by 0.04 × 10²¹ V/m² where it is small."]}, "run_times": {"this_property": ["Our DFT code, r²SCAN single point with electric field gradients (4 atoms, 15,000 k-points): 7 s on 16 vCPUs (AMD EPYC).", "Our DFT code, r²SCAN single point with electric field gradients (4 atoms, 5,776 k-points): 45 s on 4 vCPUs (Intel Xeon).", "Our DFT code, r²SCAN single point (4 atoms, 3,150 k-points): 27 s on 4 vCPUs (Intel Xeon).", "Together these used 6.7 vCPU-minutes."]}}